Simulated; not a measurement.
{"material": "MgS₀.₉₃₇₅Te₀.₀₆₂₅/GaAs on GaAs(110)", "family": "junctions between semiconductors of different families", "design": {"substrate": "GaAs", "face": "110", "first": "MgS0.9375Te0.0625", "second": "GaAs"}, "junction": "MgS₀.₉₃₇₅Te₀.₀₆₂₅/GaAs on GaAs(110)", "substrate": "GaAs", "face": "110", "method": "VASP. Each layer is strained to the substrate's lattice and relaxed in r²SCAN+rVV10. Its band edges are HSE06's, plus the shift that spin–orbit coupling gives the valence edge in r²SCAN. A superlattice of the two, relaxed in r²SCAN, lines them up. An alloy's conduction edge is the centre of its lowest unfolded valley. Its valence edge comes from the centre of its cell's three top levels, split again by the standard three-band formula, with its parents' calculated splitting under this strain and the cell's own strength of spin–orbit coupling.", "check_against_measurements": {"summary": "Against 14 measured junctions between families, the barrier for holes missed by 0.38 eV on average and by up to 0.75. Ten have germanium or its tin alloy as one side, six of them from one laboratory, and all ten steps came out too large in size. Only two join a III–V to a II–VI, and both came out about 0.2 eV too small. The other two, with silicon and copper chloride, came out 0.6 eV too small, and silicon-rich layers were left out of these rules after that was seen. Ten were measured on (001), where the offset depends on the interface's make-up, and all were calculated on (110). Barriers for electrons missed by 0.34 on average, their changes were no better than predicting none, and the gaps weren't scored.", "properties": {"barrier for holes": {"bar": "missed, with values 0.38 eV off on average against a bar of 0.34, though its error in a change is 0.17 where predicting no change has 0.49", "least_change_taken_as_resolved": "0.65 eV"}}, "failed": {"barrier for electrons": "an error in a change of 0.34 eV, against a bar of 0.17 and 0.33 for predicting no change"}}, "limits": "The atoms are at rest and the interfaces abrupt. Each layer is taken as coherent and uniform, whether or not it could be grown so. This method's gaps are mostly too small, by up to about 0.3 eV in cubic III–V compounds, 0.5 in cubic II–VI ones and 0.9 in ZnO, so it can close a narrow gap that is really open. Real interfaces between families mix and dope each other, which is left out. Against the centre of the top levels in cells of 256 atoms, in r²SCAN without spin–orbit coupling, an alloy's valence edge was mostly within 0.04 eV, but up to 0.12 too low in alloys of very unlike anions, whose highest, partly localised level lay up to 0.18 above it. The small cell also mixes the valleys, so the conduction edge can lie 0.3 eV above the cell's lowest level, and is then uncertain by about 0.1.", "definition": "A barrier is the step in energy that a carrier meets in passing from the first layer into the second, as the mean of the superlattice's two interfaces. For electrons it is the second layer's conduction edge less the first's, and for holes the first layer's valence edge less the second's.", "barriers_eV": {"HSE06": {"electrons": -0.499, "holes": -1.866}, "HSE06 with spin–orbit coupling": {"electrons": -0.499, "holes": -1.841}}, "alignment_as_calculated": "of type I, with both carriers in the second layer, though its smaller barrier is near enough to zero for the method's error to change the type", "first_layer": {"material": "MgS0.9375Te0.0625", "cell": "one special quasirandom structure of 32 atoms", "unstrained_a_by_Vegards_law_A": 5.697, "mean_strain_in_plane_percent": -0.81, "strain_along_growth_axis_percent": 0.94, "mean_tensile_stress_in_plane_GPa": -0.7, "mean_bond_lengths_A": {"Mg–S": 2.448, "Mg–Te": 2.686}, "band_gap_eV": {"HSE06": 3.777, "HSE06 with spin–orbit coupling": 3.644}, "HSE06_valleys_above_conduction_edge_eV": {"Γ": [0.0], "X": [0.33, 0.33, 0.3], "Δ": [0.53, 0.53, 0.5], "L": [1.71, 1.71, 1.62, 1.62]}, "splitting_of_top_two_valence_bands_from_its_parents_under_this_strain_eV": 0.059, "small_cells_own_highest_level_above_the_valence_edge_eV": 0.087, "structure_before_relaxing": {"cell_A": [[7.992, 0.0, 0.0], [0.0, 11.302, 0.0], [0.0, 0.0, 8.096]], "symbols": ["Mg", "S", "Mg", "S", "Mg", "S", "Mg", "S", "Mg", "S", "Mg", "S", "Mg", "S", "Mg", "S", "Mg", "S", "Mg", "S", "Mg", "S", "Mg", "S", "Mg", "S", "Mg", "S", "Mg", "S", "Mg", "Te"], "positions_A": [[0.0, 0.0, 1.012], [0.0, 1.413, 3.036], [1.998, 2.826, 3.036], [1.998, 4.238, 1.012], [0.0, 0.0, 5.06], [0.0, 1.413, 7.084], [1.998, 2.826, 7.084], [1.998, 4.238, 5.06], [0.0, 5.651, 1.012], [0.0, 7.064, 3.036], [1.998, 8.476, 3.036], [1.998, 9.889, 1.012], [0.0, 5.651, 5.06], [0.0, 7.064, 7.084], [1.998, 8.476, 7.084], [1.998, 9.889, 5.06], [3.996, 0.0, 1.012], [3.996, 1.413, 3.036], [5.994, 2.826, 3.036], [5.994, 4.238, 1.012], [3.996, 0.0, 5.06], [3.996, 1.413, 7.084], [5.994, 2.826, 7.084], [5.994, 4.238, 5.06], [3.996, 5.651, 1.012], [3.996, 7.064, 3.036], [5.994, 8.476, 3.036], [5.994, 9.889, 1.012], [3.996, 5.651, 5.06], [3.996, 7.064, 7.084], [5.994, 8.476, 7.084], [5.994, 9.889, 5.06]]}, "structure_after_relaxing": {"cell_A": [[7.992, 0.0, 0.0], [0.0, 11.302, 0.0], [0.0, 0.0, 8.132]], "symbols": ["Mg", "S", "Mg", "S", "Mg", "S", "Mg", "S", "Mg", "S", "Mg", "S", "Mg", "S", "Mg", "S", "Mg", "S", "Mg", "S", "Mg", "S", "Mg", "S", "Mg", "S", "Mg", "S", "Mg", "S", "Mg", "Te"], "positions_A": [[0.002, 0.022, 1.017], [0.018, 1.459, 3.014], [1.998, 2.87, 3.029], [1.998, 4.224, 1.017], [0.16, 0.17, 5.083], [0.019, 1.458, 7.151], [1.998, 2.87, 7.138], [1.998, 4.212, 5.083], [0.013, 5.615, 1.017], [0.041, 6.997, 3.028], [1.998, 8.498, 3.045], [1.998, 9.891, 1.016], [0.002, 5.635, 5.083], [0.04, 6.997, 7.137], [1.998, 8.498, 7.119], [1.998, 9.885, 5.082], [3.994, 0.022, 1.016], [3.977, 1.458, 3.014], [5.993, 2.851, 3.049], [5.994, 4.227, 1.017], [3.836, 0.17, 5.083], [3.977, 1.459, 7.151], [5.994, 2.851, 7.116], [5.994, 4.224, 5.083], [3.983, 5.615, 1.016], [3.956, 6.997, 3.028], [5.994, 8.33, 2.883], [5.994, 9.889, 1.017], [3.994, 5.635, 5.083], [3.956, 6.997, 7.137], [5.994, 8.33, 7.283], [5.994, 9.874, 5.083]]}}, "second_layer": {"material": "GaAs", "cell": "four atoms", "unstrained_a_by_Vegards_law_A": 5.651, "mean_strain_in_plane_percent": 0.0, "strain_along_growth_axis_percent": -0.0, "mean_tensile_stress_in_plane_GPa": -0.0, "mean_bond_lengths_A": {"Ga–As": 2.447}, "band_gap_eV": {"HSE06": 1.412, "HSE06 with spin–orbit coupling": 1.304}, "HSE06_valleys_above_conduction_edge_eV": {"Γ": [-0.0], "L": [0.35, 0.35, 0.35, 0.35], "Δ": [0.62, 0.62, 0.62], "X": [0.65, 0.65, 0.65]}, "r2SCAN_splitting_of_top_two_valence_bands_eV": 0.0, "structure_before_relaxing": {"cell_A": [[3.996, 0.0, 0.0], [0.0, 5.651, 0.0], [0.0, 0.0, 3.996]], "symbols": ["Ga", "As", "Ga", "As"], "positions_A": [[0.0, 0.0, 0.999], [0.0, 1.413, 2.997], [1.998, 2.826, 2.997], [1.998, 4.238, 0.999]]}, "structure_after_relaxing": {"cell_A": [[3.996, 0.0, 0.0], [0.0, 5.651, 0.0], [0.0, 0.0, 3.996]], "symbols": ["Ga", "As", "Ga", "As"], "positions_A": [[0.0, 0.0, 0.999], [0.0, 1.413, 2.997], [1.998, 2.826, 2.997], [1.998, 4.238, 0.999]]}}, "superlattice_before_relaxing": {"cell_A": [[7.992, 0.0, 0.0], [0.0, 11.302, 0.0], [0.0, 0.0, 32.248]], "symbols": ["Mg", "S", "Mg", "S", "Mg", "S", "Mg", "S", "Mg", "S", "Mg", "S", "Mg", "S", "Mg", "S", "Mg", "S", "Mg", "S", "Mg", "S", "Mg", "S", "Mg", "S", "Mg", "S", "Mg", "S", "Mg", "Te", "Mg", "S", "Mg", "S", "Mg", "S", "Mg", "S", "Mg", "S", "Mg", "S", "Mg", "S", "Mg", "S", "Mg", "S", "Mg", "S", "Mg", "S", "Mg", "S", "Mg", "S", "Mg", "S", "Mg", "S", "Mg", "Te", "Ga", "As", "Ga", "As", "Ga", "As", "Ga", "As", "Ga", "As", "Ga", "As", "Ga", "As", "Ga", "As", "Ga", "As", "Ga", "As", "Ga", "As", "Ga", "As", "Ga", "As", "Ga", "As", "Ga", "As", "Ga", "As", "Ga", "As", "Ga", "As", "Ga", "As", "Ga", "As", "Ga", "As", "Ga", "As", "Ga", "As", "Ga", "As", "Ga", "As", "Ga", "As", "Ga", "As", "Ga", "As", "Ga", "As", "Ga", "As", "Ga", "As", "Ga", "As"], "positions_A": [[0.002, 0.022, 1.017], [0.018, 1.459, 3.014], [1.998, 2.87, 3.029], [1.998, 4.224, 1.017], [0.16, 0.17, 5.083], [0.019, 1.458, 7.151], [1.998, 2.87, 7.138], [1.998, 4.212, 5.083], [0.013, 5.615, 1.017], [0.041, 6.997, 3.028], [1.998, 8.498, 3.045], [1.998, 9.891, 1.016], [0.002, 5.635, 5.083], [0.04, 6.997, 7.137], [1.998, 8.498, 7.119], [1.998, 9.885, 5.082], [3.994, 0.022, 1.016], [3.977, 1.458, 3.014], [5.993, 2.851, 3.049], [5.994, 4.227, 1.017], [3.836, 0.17, 5.083], [3.977, 1.459, 7.151], [5.994, 2.851, 7.116], [5.994, 4.224, 5.083], [3.983, 5.615, 1.016], [3.956, 6.997, 3.028], [5.994, 8.33, 2.883], [5.994, 9.889, 1.017], [3.994, 5.635, 5.083], [3.956, 6.997, 7.137], [5.994, 8.33, 7.283], [5.994, 9.874, 5.083], [0.002, 0.022, 9.149], [0.018, 1.459, 11.146], [1.998, 2.87, 11.161], [1.998, 4.224, 9.149], [0.16, 0.17, 13.215], [0.019, 1.458, 15.284], [1.998, 2.87, 15.27], [1.998, 4.212, 13.215], [0.013, 5.615, 9.149], [0.041, 6.997, 11.161], [1.998, 8.498, 11.178], [1.998, 9.891, 9.148], [0.002, 5.635, 13.215], [0.04, 6.997, 15.269], [1.998, 8.498, 15.251], [1.998, 9.885, 13.214], [3.994, 0.022, 9.149], [3.977, 1.458, 11.146], [5.993, 2.851, 11.181], [5.994, 4.227, 9.149], [3.836, 0.17, 13.215], [3.977, 1.459, 15.284], [5.994, 2.851, 15.249], [5.994, 4.224, 13.215], [3.983, 5.615, 9.149], [3.956, 6.997, 11.161], [5.994, 8.33, 11.015], [5.994, 9.889, 9.149], [3.994, 5.635, 13.215], [3.956, 6.997, 15.269], [5.994, 8.33, 15.416], [5.994, 9.874, 13.215], [0.0, 0.0, 17.264], [0.0, 1.413, 19.261], [1.998, 2.826, 19.261], [1.998, 4.238, 17.264], [0.0, 0.0, 21.259], [0.0, 1.413, 23.257], [1.998, 2.826, 23.257], [1.998, 4.238, 21.259], [0.0, 0.0, 25.255], [0.0, 1.413, 27.253], [1.998, 2.826, 27.253], [1.998, 4.238, 25.255], [0.0, 0.0, 29.251], [0.0, 1.413, 31.249], [1.998, 2.826, 31.249], [1.998, 4.238, 29.251], [0.0, 5.651, 17.264], [0.0, 7.064, 19.261], [1.998, 8.476, 19.261], [1.998, 9.889, 17.264], [0.0, 5.651, 21.259], [0.0, 7.064, 23.257], [1.998, 8.476, 23.257], [1.998, 9.889, 21.259], [0.0, 5.651, 25.255], [0.0, 7.064, 27.253], [1.998, 8.476, 27.253], [1.998, 9.889, 25.255], [0.0, 5.651, 29.251], [0.0, 7.064, 31.249], [1.998, 8.476, 31.249], [1.998, 9.889, 29.251], [3.996, 0.0, 17.264], [3.996, 1.413, 19.261], [5.994, 2.826, 19.261], [5.994, 4.238, 17.264], [3.996, 0.0, 21.259], [3.996, 1.413, 23.257], [5.994, 2.826, 23.257], [5.994, 4.238, 21.259], [3.996, 0.0, 25.255], [3.996, 1.413, 27.253], [5.994, 2.826, 27.253], [5.994, 4.238, 25.255], [3.996, 0.0, 29.251], [3.996, 1.413, 31.249], [5.994, 2.826, 31.249], [5.994, 4.238, 29.251], [3.996, 5.651, 17.264], [3.996, 7.064, 19.261], [5.994, 8.476, 19.261], [5.994, 9.889, 17.264], [3.996, 5.651, 21.259], [3.996, 7.064, 23.257], [5.994, 8.476, 23.257], [5.994, 9.889, 21.259], [3.996, 5.651, 25.255], [3.996, 7.064, 27.253], [5.994, 8.476, 27.253], [5.994, 9.889, 25.255], [3.996, 5.651, 29.251], [3.996, 7.064, 31.249], [5.994, 8.476, 31.249], [5.994, 9.889, 29.251]]}, "superlattice_after_relaxing": {"cell_A": [[7.992, 0.0, 0.0], [0.0, 11.302, 0.0], [0.0, 0.0, 32.248]], "symbols": ["Mg", "S", "Mg", "S", "Mg", "S", "Mg", "S", "Mg", "S", "Mg", "S", "Mg", "S", "Mg", "S", "Mg", "S", "Mg", "S", "Mg", "S", "Mg", "S", "Mg", "S", "Mg", "S", "Mg", "S", "Mg", "Te", "Mg", "S", "Mg", "S", "Mg", "S", "Mg", "S", "Mg", "S", "Mg", "S", "Mg", "S", "Mg", "S", "Mg", "S", "Mg", "S", "Mg", "S", "Mg", "S", "Mg", "S", "Mg", "S", "Mg", "S", "Mg", "Te", "Ga", "As", "Ga", "As", "Ga", "As", "Ga", "As", "Ga", "As", "Ga", "As", "Ga", "As", "Ga", "As", "Ga", "As", "Ga", "As", "Ga", "As", "Ga", "As", "Ga", "As", "Ga", "As", "Ga", "As", "Ga", "As", "Ga", "As", "Ga", "As", "Ga", "As", "Ga", "As", "Ga", "As", "Ga", "As", "Ga", "As", "Ga", "As", "Ga", "As", "Ga", "As", "Ga", "As", "Ga", "As", "Ga", "As", "Ga", "As", "Ga", "As", "Ga", "As"], "positions_A": [[0.007, -0.107, 1.09], [0.029, 1.339, 3.072], [1.998, 2.758, 3.016], [1.998, 4.106, 0.969], [0.154, 0.019, 5.11], [0.021, 1.318, 7.164], [1.998, 2.737, 7.119], [1.998, 4.093, 5.077], [0.011, 5.515, 1.027], [0.041, 6.844, 3.064], [1.998, 8.321, 3.057], [1.998, 9.754, 1.048], [-0.002, 5.506, 5.11], [0.037, 6.869, 7.147], [1.998, 8.349, 7.107], [1.998, 9.74, 5.077], [3.989, -0.107, 1.09], [3.967, 1.339, 3.072], [5.994, 2.701, 3.058], [5.994, 4.105, 1.021], [3.841, 0.019, 5.11], [3.975, 1.318, 7.164], [5.994, 2.702, 7.108], [5.994, 4.091, 5.084], [3.985, 5.514, 1.027], [3.955, 6.844, 3.064], [5.994, 8.144, 2.802], [5.994, 9.767, 0.965], [3.998, 5.506, 5.11], [3.959, 6.869, 7.147], [5.994, 8.201, 7.239], [5.994, 9.715, 5.006], [0.005, -0.134, 9.15], [0.02, 1.314, 11.142], [1.998, 2.732, 11.131], [1.998, 4.088, 9.127], [0.151, 0.011, 13.207], [0.025, 1.345, 15.27], [1.998, 2.789, 15.232], [1.998, 4.093, 13.161], [0.019, 5.474, 9.145], [0.038, 6.859, 11.151], [1.998, 8.34, 11.131], [1.998, 9.745, 9.123], [-0.001, 5.501, 13.203], [0.045, 6.879, 15.264], [1.998, 8.385, 15.178], [1.998, 9.747, 13.137], [3.991, -0.134, 9.15], [3.976, 1.314, 11.142], [5.994, 2.7, 11.141], [5.994, 4.094, 9.126], [3.844, 0.011, 13.207], [3.971, 1.345, 15.27], [5.994, 2.737, 15.192], [5.994, 4.094, 13.15], [3.977, 5.474, 9.145], [3.958, 6.859, 11.151], [5.994, 8.184, 10.982], [5.994, 9.745, 9.116], [3.997, 5.501, 13.203], [3.951, 6.879, 15.264], [5.994, 8.2, 15.425], [5.994, 9.712, 13.19], [0.008, 0.069, 17.314], [-0.002, 1.57, 19.247], [1.998, 2.98, 19.286], [1.998, 4.328, 17.275], [0.0, 0.151, 21.251], [0.001, 1.564, 23.255], [1.998, 2.979, 23.275], [1.998, 4.391, 21.279], [0.001, 0.151, 25.257], [0.001, 1.563, 27.256], [1.998, 2.978, 27.275], [1.998, 4.388, 25.274], [0.001, 0.169, 29.264], [-0.002, 1.492, 31.304], [1.998, 2.86, 31.179], [1.998, 4.397, 29.277], [0.01, 5.698, 17.343], [-0.005, 7.238, 19.245], [1.998, 8.652, 19.25], [1.998, 9.985, 17.206], [-0.0, 5.806, 21.245], [0.0, 7.211, 23.253], [1.998, 8.626, 23.269], [1.998, 10.039, 21.267], [0.001, 5.8, 25.255], [0.0, 7.21, 27.255], [1.998, 8.627, 27.284], [1.998, 10.036, 25.275], [0.001, 5.818, 29.266], [-0.006, 7.165, 31.294], [1.998, 8.536, 31.214], [1.998, 10.05, 29.289], [3.988, 0.069, 17.314], [3.998, 1.571, 19.247], [5.994, 2.994, 19.258], [5.994, 4.333, 17.225], [3.996, 0.151, 21.251], [3.995, 1.564, 23.255], [5.994, 2.977, 23.27], [5.994, 4.389, 21.268], [3.995, 0.151, 25.257], [3.995, 1.563, 27.256], [5.994, 2.977, 27.283], [5.994, 4.386, 25.275], [3.995, 0.169, 29.264], [3.998, 1.492, 31.304], [5.994, 2.873, 31.208], [5.994, 4.397, 29.29], [3.986, 5.698, 17.343], [4.001, 7.238, 19.245], [5.994, 8.671, 19.288], [5.994, 10.0, 17.256], [3.996, 5.806, 21.245], [3.996, 7.211, 23.254], [5.994, 8.623, 23.28], [5.994, 10.044, 21.297], [3.995, 5.8, 25.256], [3.996, 7.21, 27.255], [5.994, 8.624, 27.268], [5.994, 10.039, 25.273], [3.995, 5.818, 29.266], [4.002, 7.165, 31.294], [5.994, 8.549, 31.165], [5.994, 10.057, 29.256]]}, "run_times": ["r²SCAN+rVV10 relaxation of a strained layer in VASP, 2 runs (4 to 32 atoms): 31 to 2,927 s each on 16 vCPUs (AMD EPYC).", "r²SCAN and HSE06 levels of a strained layer in VASP, 2 runs (4 to 32 atoms): 118 to 897 s each on 16 vCPUs (AMD EPYC).", "r²SCAN levels of a strained layer, without and with spin–orbit coupling, in VASP, 2 runs (4 to 32 atoms): 30 to 653 s each on 16 vCPUs (AMD EPYC, Intel Xeon).", "r²SCAN relaxation of the superlattice in VASP, 2 runs (128 atoms): 4,105 to 4,259 s each on 60 vCPUs (AMD EPYC)."]}